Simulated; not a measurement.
{"formula": "C30H32N2O2S2Si2", "space_group": "P-1", "property": "electric field gradients and quadrupole couplings", "method": {"name": "r²SCAN+rVV10", "program": "dft", "known_error": "In our tests on 74 crystals, 83 quadrupole couplings of various elements lay typically 10% from the measured ones, and within 25% four times in five, though small ones can be far off."}, "notes": ["The gradients are for atoms at rest. Vzz is the tensor's principal value of largest size. A coupling is the size of eQVzz/h, for the isotope's tabulated quadrupole moment Q (Stone, IAEA, INDC(NDS)-0833, 2021). A site's number counts its element's sites in the structure's order.", "Our tests had no ²H, and no ¹⁴N in a molecule. Where water or a CH₃, NH₃ or NH₄ group turns, a measured coupling is an average, and can be far smaller."], "caution": "Some of these results are doubtful; see the notes after them.", "structure": {"cell": {"a": 5.524, "b": 11.497, "c": 11.81, "alpha": 98.89, "beta": 98.33, "gamma": 96.85}, "sites": [["N", "2i", 0.2045, 0.4616, 0.4047], ["H", "2i", 0.0624, 0.5959, 0.9394], ["H", "2i", 0.059, 0.8817, 0.8485], ["H", "2i", 0.1262, 0.7251, 0.0497], ["H", "2i", 0.1069, 0.3929, 0.9415], ["H", "2i", 0.075, 0.9919, 0.1035], ["H", "2i", 0.0941, 0.7033, 0.7017], ["H", "2i", 0.1987, 0.0834, 0.2394], ["H", "2i", 0.1097, 0.9148, 0.5554], ["H", "2i", 0.3141, 0.3712, 0.7659], ["H", "2i", 0.3112, 0.5247, 0.1073], ["H", "2i", 0.3925, 0.0118, 0.5778], ["H", "2i", 0.4134, 0.1916, 0.918], ["H", "2i", 0.3704, 0.8857, 0.6463], ["H", "2i", 0.3986, 0.8375, 0.1909], ["H", "2i", 0.4775, 0.81, 0.831], ["H", "2i", 0.4548, 0.9413, 0.0985], ["Si", "2i", 0.1829, 0.0476, 0.7483], ["C", "2i", 0.0275, 0.0449, 0.18], ["C", "2i", 0.0261, 0.1667, 0.6979], ["C", "2i", 0.0179, 0.3439, 0.0003], ["C", "2i", 0.0551, 0.7475, 0.3343], ["C", "2i", 0.0565, 0.5296, 0.3502], ["C", "2i", 0.1512, 0.6513, 0.3731], ["C", "2i", 0.1736, 0.5292, 0.7244], ["C", "2i", 0.2256, 0.6541, 0.7436], ["C", "2i", 0.2712, 0.9565, 0.62], ["C", "2i", 0.346, 0.4674, 0.7796], ["C", "2i", 0.3919, 0.3495, 0.1303], ["C", "2i", 0.4059, 0.5247, 0.4669], ["C", "2i", 0.4381, 0.7136, 0.815], ["C", "2i", 0.4622, 0.1227, 0.8543], ["C", "2i", 0.4396, 0.4735, 0.1482], ["O", "2i", 0.1895, 0.2832, 0.0619], ["S", "2i", 0.4333, 0.6755, 0.4655]], "relaxed_in": "r²SCAN+rVV10", "starting_structure": "a measured one from the Crystallography Open Database"}, "values": {"sites": {"N": {"Vzz_1e21_V_per_m2": -8.15, "asymmetry": 0.02, "Vzz_axis": "at 56° to its shortest bond (to C)", "isotope": "14N", "quadrupole_coupling_size_MHz": 4.03, "highest_NQR_line_MHz": 3.04}, "H1": {"Vzz_1e21_V_per_m2": 2.67, "asymmetry": 0.08, "isotope": "2H", "quadrupole_coupling_size_MHz": 0.185, "highest_NQR_line_MHz": 0.142}, "H2": {"Vzz_1e21_V_per_m2": 2.85, "asymmetry": 0.03, "isotope": "2H", "quadrupole_coupling_size_MHz": 0.197, "highest_NQR_line_MHz": 0.149}, "H3": {"Vzz_1e21_V_per_m2": 2.78, "asymmetry": 0.1, "isotope": "2H", "quadrupole_coupling_size_MHz": 0.192, "highest_NQR_line_MHz": 0.149}, "H4": {"Vzz_1e21_V_per_m2": 2.67, "asymmetry": 0.09, "isotope": "2H", "quadrupole_coupling_size_MHz": 0.184, "highest_NQR_line_MHz": 0.142}, "H5": {"Vzz_1e21_V_per_m2": 2.88, "asymmetry": 0.03, "isotope": "2H", "quadrupole_coupling_size_MHz": 0.199, "highest_NQR_line_MHz": 0.151}, "H6": {"Vzz_1e21_V_per_m2": 2.86, "asymmetry": 0.05, "isotope": "2H", "quadrupole_coupling_size_MHz": 0.198, "highest_NQR_line_MHz": 0.151}, "H7": {"Vzz_1e21_V_per_m2": 2.88, "asymmetry": 0.02, "isotope": "2H", "quadrupole_coupling_size_MHz": 0.199, "highest_NQR_line_MHz": 0.151}, "H8": {"Vzz_1e21_V_per_m2": 2.83, "asymmetry": 0.03, "isotope": "2H", "quadrupole_coupling_size_MHz": 0.196, "highest_NQR_line_MHz": 0.148}, "H9": {"Vzz_1e21_V_per_m2": 2.84, "asymmetry": 0.07, "isotope": "2H", "quadrupole_coupling_size_MHz": 0.196, "highest_NQR_line_MHz": 0.15}, "H10": {"Vzz_1e21_V_per_m2": 2.96, "asymmetry": 0.09, "isotope": "2H", "quadrupole_coupling_size_MHz": 0.204, "highest_NQR_line_MHz": 0.158}, "H11": {"Vzz_1e21_V_per_m2": 2.86, "asymmetry": 0.02, "isotope": "2H", "quadrupole_coupling_size_MHz": 0.198, "highest_NQR_line_MHz": 0.149}, "H12": {"Vzz_1e21_V_per_m2": 2.83, "asymmetry": 0.03, "isotope": "2H", "quadrupole_coupling_size_MHz": 0.196, "highest_NQR_line_MHz": 0.148}, "H13": {"Vzz_1e21_V_per_m2": 2.86, "asymmetry": 0.02, "isotope": "2H", "quadrupole_coupling_size_MHz": 0.197, "highest_NQR_line_MHz": 0.149}, "H14": {"Vzz_1e21_V_per_m2": 2.81, "asymmetry": 0.02, "isotope": "2H", "quadrupole_coupling_size_MHz": 0.194, "highest_NQR_line_MHz": 0.146}, "H15": {"Vzz_1e21_V_per_m2": 2.91, "asymmetry": 0.07, "isotope": "2H", "quadrupole_coupling_size_MHz": 0.201, "highest_NQR_line_MHz": 0.154}, "H16": {"Vzz_1e21_V_per_m2": 2.87, "asymmetry": 0.02, "isotope": "2H", "quadrupole_coupling_size_MHz": 0.198, "highest_NQR_line_MHz": 0.15}, "Si": {"Vzz_1e21_V_per_m2": 3.44, "asymmetry": 0.05}, "C1": {"Vzz_1e21_V_per_m2": -1.03, "asymmetry": 0.16}, "C2": {"Vzz_1e21_V_per_m2": -3.44, "asymmetry": 0.16}, "C3": {"Vzz_1e21_V_per_m2": 4.55, "asymmetry": 0.09}, "C4": {"Vzz_1e21_V_per_m2": -2.53, "asymmetry": 0.13}, "C5": {"Vzz_1e21_V_per_m2": -1.71, "asymmetry": 0.86}, "C6": {"Vzz_1e21_V_per_m2": 1.51, "asymmetry": 0.53}, "C7": {"Vzz_1e21_V_per_m2": 1.76, "asymmetry": 0.78}, "C8": {"Vzz_1e21_V_per_m2": 3.16, "asymmetry": 0.13}, "C9": {"Vzz_1e21_V_per_m2": -0.97, "asymmetry": 0.17}, "C10": {"Vzz_1e21_V_per_m2": 3.09, "asymmetry": 0.09}, "C11": {"Vzz_1e21_V_per_m2": -3.62, "asymmetry": 0.03}, "C12": {"Vzz_1e21_V_per_m2": -1.91, "asymmetry": 0.03}, "C13": {"Vzz_1e21_V_per_m2": 2.07, "asymmetry": 0.4}, "C14": {"Vzz_1e21_V_per_m2": -0.97, "asymmetry": 0.4}, "C15": {"Vzz_1e21_V_per_m2": 1.87, "asymmetry": 0.27}, "O": {"Vzz_1e21_V_per_m2": 17.2, "asymmetry": 0.65, "isotope": "17O", "quadrupole_coupling_size_MHz": 10.7, "highest_NQR_line_MHz": 2.99}, "S": {"Vzz_1e21_V_per_m2": 16.3, "asymmetry": 0.59, "isotope": "33S", "quadrupole_coupling_size_MHz": 27.4, "highest_NQR_line_MHz": 14.5}}}, "ground_state": {"method": "r²SCAN+rVV10", "program": "dft", "energy_above_hull_meV_per_atom": 285, "magnetic_order": "none"}, "notes_on_the_results": {"notes": ["By Löwdin's projections, N's p orbital along the axis of Vzz holds 1.58 electrons, and the two across it 1.16 each on average. These counts move charge from anions to cations, so they compare only between sites with like neighbours, and to about 0.03 electron. In our tests such counts followed large changes of a gradient, but not always those of about 10%.", "Where the asymmetry is near 1, Vzz's sign and axis say little.", "The remaining notes are on the crystal's structure and ground state.", "Its volume ends 6% smaller than in the measured structure from which it began. The calculation leaves out thermal and zero-point expansion.", "In our tests on crystals of molecules, so narrow a gap in r²SCAN+rVV10 was typically 25 to 40% narrower than HSE06's, which may itself be too narrow."]}, "run_times": {"this_property": ["r²SCAN+rVV10 single point with electric field gradients (70 atoms, 63 k-points): 31 s on 16 vCPUs (AMD EPYC).", "r²SCAN+rVV10 single point (70 atoms, 63 k-points): 56 s on 16 vCPUs (AMD EPYC).", "Together these used 23 vCPU-minutes."]}}